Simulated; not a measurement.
{"formula": "Tl2CaInBr5", "space_group": "Cmc2_1", "property": "orbital make-up of the electronic states", "method": {"name": "r²SCAN+rVV10, with Löwdin's projections of the states", "program": "our DFT code", "known_error": "In our tests on 61 crystals, our DFT code and VASP agreed within 0.05 eV on a centre and 1 point on a share nine times in ten, but another choice of orbitals often changes a share by 10 to 60% of itself, and typically moves a centre by 0.1 eV, or by 0.3 for an early metal's d and 0.7 for a metal's p."}, "notes": ["Our DFT code projects the states on free atoms' orbitals, made orthogonal by Löwdin's method, and our own script averages over energy, so counts and shares are approximate.", "A shell's centre is the mean energy of the middle 80% of its filled states, over all its element's atoms, and its marks are the means around their 10% and 90% points. Its count includes its share of the bonds, so a formally empty shell has one too.", "Energies are from the valence-band top, and states are counted down to −17 eV. A shell may have gaps between its marks, so its centre is a mean and needn't be a level. Weight in a distant band can pull a mark far out, and the centre too.", "The shares of the highest filled and the lowest empty state are means over any states that are degenerate with them. Those within 0.3 eV can differ, since a flatter band nearby can outweigh that state.", "The rest of the states lies in shells that aren't named, such as most elements' outer s, or in no orbital, as between the atoms. Most metals' empty p shells aren't projected on, so their neighbours' counts and shares take in part of that weight.", "The empty d shell of Ca is projected on for the shares, and not for the counts.", "The d shell of Ca is wide enough to take in part of the neighbours' states, so its weight in the filled states can be too high.", "These states are calculated without spin–orbit coupling, which would split Br 4p, In 5p and Tl 6p.", "The remaining notes are on the crystal's structure and ground state.", "Without spin–orbit coupling, the gap in r²SCAN+rVV10 of a halide of Tl or Pb is typically about 10% too narrow.", "With spin–orbit coupling a gap in r²SCAN+rVV10 is usually too narrow, so it needn't be nearer the real one than the gap without."], "caution": "The crystal's structure or ground state is in some doubt; see the notes after the results.", "values": {"filled_shells": {"Tl 6s": {"electrons_per_atom": 1.9, "centre_eV": -4.17, "lower_mark_eV": -5.4, "upper_mark_eV": -1.1}, "Tl 6p": {"electrons_per_atom": 0.8, "centre_eV": null, "lower_mark_eV": null, "upper_mark_eV": -1.6}, "In 5s": {"electrons_per_atom": 1.9, "centre_eV": -2.46, "lower_mark_eV": -4.6, "upper_mark_eV": -0.1}, "In 5p": {"electrons_per_atom": 0.9, "centre_eV": null, "lower_mark_eV": null, "upper_mark_eV": -1.6}, "Br 4p": {"electrons_per_atom": 5.5, "centre_eV": -2.32, "lower_mark_eV": -3.7, "upper_mark_eV": -1.2}}, "shares_within_0.3_eV_of_the_valence_band_top_percent": {"Br 4p": 53, "In 5s": 39, "Tl 6s": 2, "Tl 6p": 2, "In 5p": 2, "Ca 3d": 1, "the rest": 2}, "shares_within_0.3_eV_of_the_conduction_band_bottom_percent": {"In 5p": 51, "Tl 6p": 29, "Br 4p": 10, "In 5s": 1, "Ca 3d": 1, "Tl 6s": 1, "the rest": 7}, "shares_of_the_highest_filled_state_percent": {"Br 4p": 60, "In 5s": 32, "Tl 6s": 3, "Tl 6p": 2, "In 5p": 1, "the rest": 2}, "shares_of_the_lowest_empty_state_percent": {"In 5p": 66, "Tl 6p": 14, "Br 4p": 12, "Ca 3d": 1, "Tl 6s": 1, "the rest": 7}}, "structure": {"cell": {"a": 4.188, "b": 19.571, "c": 15.325}, "sites": [["Tl", "4a", 0, 0.0671, 0], ["Tl", "4a", 0, 0.1354, 0.3386], ["Ca", "4a", 0, 0.2425, 0.5994], ["In", "4a", 0, 0.4451, 0.1859], ["Br", "4a", 0, 0.102, 0.5492], ["Br", "4a", 0, 0.2355, -0.0295], ["Br", "4a", 0, 0.2902, 0.2255], ["Br", "4a", 0, 0.3798, 0.6614], ["Br", "4a", 0, 0.4923, 0.8759]], "relaxed_in": "r²SCAN+rVV10", "starting_structure": "a calculated one from the Alexandria database"}, "ground_state": {"method": "r²SCAN+rVV10", "program": "our DFT code", "energy_above_hull_meV_per_atom": 67, "magnetic_order": "none"}, "notes_on_the_results": {"notes": ["Part of Tl 6p lies far down, among the s bands, which pull its lower mark down to −14.5 eV, and can pull its centre too, which comes out at −4.45 eV, so neither is given as a value.", "Part of In 5p lies far down, among the s bands, which pull its lower mark down to −14.6 eV, and can pull its centre too, which comes out at −4.32 eV, so neither is given as a value.", "The remaining notes are on the crystal's structure and ground state.", "The crystal's relaxation moved far from the starting structure."]}, "run_times": {"this_property": ["Our DFT code, r²SCAN+rVV10 single point with density of states, 2 runs (18 atoms, 108 k-points, 784-point k-mesh for the density of states): 3.1 to 4.6 min each on 16 vCPUs (Intel Xeon).", "Of these, the runs added for the analysis of the shells (methods run: r²SCAN+rVV10) used 50 vCPU-minutes.", "Of these, the runs added for the analysis of the band edges (methods run: r²SCAN+rVV10) used 73 vCPU-minutes.", "A calculation may also rest on runs that weren't added for it."]}}